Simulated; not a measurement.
{"formula": "NaSb3F10", "space_group": "P6_3", "property": "Raman spectrum", "method": {"name": "harmonic modes at Γ, from force constants, Born charges and Raman tensors by perturbation theory in r²SCAN, with Placzek's formula for a powder's areas at 532 nm and 300 K, off resonance", "program": "The DFT code, with our own scripts for the modes, their symmetries and their areas", "known_error": "In our tests on 40 insulators, half of 110 measured Raman lines were met within 1.4%, and nine in ten within 7%; the line of largest area was the one that is measured strongest in 8 of 10 crystals (whose spectra we took from memory), and no efficiency was set against a measured one."}, "notes": ["Strongest means of largest area. Widths aren't calculated, and a narrow line may stand taller.", "Only a few kinds of bond are examined in naming a mode's motion, so it may also stretch others.", "Stability away from Γ wasn't calculated.", "The values leave out spin–orbit coupling.", "The remaining notes are on the crystal's structure and ground state.", "The gap of a halide in r²SCAN is typically 25 to 35% too narrow, by our tests."], "caution": "Some of these results are doubtful; see the notes after them.", "structure": {"cell": {"a": 8.226, "c": 7.634}, "sites": [["Na", "2b", "1/3", "2/3", 0], ["Sb", "6c", 0.1193, 0.3398, 0.4137], ["F", "2b", "1/3", "2/3", 0.4231], ["F", "6c", 0.0367, 0.5426, 0.8816], ["F", "6c", 0.1107, 0.8861, 0.8241], ["F", "6c", 0.1922, 0.3951, 0.1691]], "relaxed_in": "r²SCAN", "starting_structure": "a measured one from the Crystallography Open Database"}, "values": {"lines_allowed_by_symmetry": 40, "strongest_line_cm-1": 451, "strongest_line_percent_of_area": 16, "strongest_line_efficiency_1e-9_per_cm_per_sr": 53, "total_efficiency_1e-9_per_cm_per_sr": 330, "lines": [{"frequency_cm-1": 41, "symmetry": "E2", "area_percent_of_strongest": null, "kinetic_energy_and_motion": "Sb 70%, F 30%"}, {"frequency_cm-1": 56, "symmetry": "E1", "area_percent_of_strongest": 7, "kinetic_energy_and_motion": "Sb 53%, F 45%"}, {"frequency_cm-1": 68, "symmetry": "A", "area_percent_of_strongest": 7, "kinetic_energy_and_motion": "Sb 68%, F 27%"}, {"frequency_cm-1": 74, "symmetry": "E2", "area_percent_of_strongest": 42, "kinetic_energy_and_motion": "F 59%, Sb 39%"}, {"frequency_cm-1": 85, "symmetry": "E1", "area_percent_of_strongest": 6, "kinetic_energy_and_motion": "F 76%, Sb 21%"}, {"frequency_cm-1": 88, "symmetry": "A", "area_percent_of_strongest": 4, "kinetic_energy_and_motion": "F 72%, Sb 18%"}, {"frequency_cm-1": 93, "symmetry": "E2", "area_percent_of_strongest": 3, "kinetic_energy_and_motion": "Sb 67%, F 29%"}, {"frequency_cm-1": 100, "symmetry": "E1", "area_percent_of_strongest": 1, "kinetic_energy_and_motion": "F 68%, Sb 29%"}, {"frequency_cm-1": 101, "symmetry": "E2", "area_percent_of_strongest": 65, "kinetic_energy_and_motion": "F 66%, Sb 32%"}, {"frequency_cm-1": 111, "symmetry": "E1", "area_percent_of_strongest": 9, "kinetic_energy_and_motion": "Sb 57%, F 43%"}, {"frequency_cm-1": 120, "symmetry": "E2", "area_percent_of_strongest": 24, "kinetic_energy_and_motion": "F 78%, Sb 22%"}, {"frequency_cm-1": 127, "symmetry": "A", "area_percent_of_strongest": 5, "kinetic_energy_and_motion": "Sb 52%, F 46%"}, {"frequency_cm-1": 128, "symmetry": "A", "area_percent_of_strongest": 8, "kinetic_energy_and_motion": "F 89%"}, {"frequency_cm-1": 140, "symmetry": "E2", "area_percent_of_strongest": 15, "kinetic_energy_and_motion": "F 78%, Na 17%"}, {"frequency_cm-1": 155, "symmetry": "A", "area_percent_of_strongest": 16, "kinetic_energy_and_motion": "F 60%, Na 36%"}, {"frequency_cm-1": 156, "symmetry": "E1", "area_percent_of_strongest": 6, "kinetic_energy_and_motion": "F 81%, Sb 16%"}, {"frequency_cm-1": 189, "symmetry": "E2", "area_percent_of_strongest": 17, "kinetic_energy_and_motion": "F 71%, Na 25%"}, {"frequency_cm-1": 190, "symmetry": "A", "area_percent_of_strongest": 10, "kinetic_energy_and_motion": "F 59%, Sb 21%, Na 20%"}, {"frequency_cm-1": 198, "symmetry": "E2", "area_percent_of_strongest": 20, "kinetic_energy_and_motion": "F 75%, Na 19%"}, {"frequency_cm-1": 199, "symmetry": "E1", "area_percent_of_strongest": 2, "kinetic_energy_and_motion": "Na 57%, F 40%"}, {"frequency_cm-1": 203, "symmetry": "A", "area_percent_of_strongest": 21, "kinetic_energy_and_motion": "F 82%"}, {"frequency_cm-1": 206, "symmetry": "E1", "area_percent_of_strongest": 4, "kinetic_energy_and_motion": "F 83%"}, {"frequency_cm-1": 246, "symmetry": "E1", "area_percent_of_strongest": 7, "kinetic_energy_and_motion": "F 88%"}, {"frequency_cm-1": 248, "symmetry": "A", "area_percent_of_strongest": 7, "kinetic_energy_and_motion": "F 86%"}, {"frequency_cm-1": 250, "symmetry": "E2", "area_percent_of_strongest": 1, "kinetic_energy_and_motion": "F 80%, Na 16%"}, {"frequency_cm-1": 265, "symmetry": "E2", "area_percent_of_strongest": 3, "kinetic_energy_and_motion": "F 74%"}, {"frequency_cm-1": 268, "symmetry": "E1", "area_percent_of_strongest": 9, "kinetic_energy_and_motion": "F 82%"}, {"frequency_cm-1": 272, "symmetry": "A", "area_percent_of_strongest": 4, "kinetic_energy_and_motion": "F 94%"}, {"frequency_cm-1": 289, "symmetry": "A", "area_percent_of_strongest": 7, "kinetic_energy_and_motion": "F 91%"}, {"frequency_cm-1": 293, "symmetry": "E1", "area_percent_of_strongest": 3, "kinetic_energy_and_motion": "F 93%"}, {"frequency_cm-1": 296, "symmetry": "E2", "area_percent_of_strongest": 41, "kinetic_energy_and_motion": "F 94%"}, {"frequency_cm-1": 442, "symmetry": "E1", "area_percent_of_strongest": 10, "kinetic_energy_and_motion": "F 94%; stretches Sb–F"}, {"frequency_cm-1": 442, "symmetry": "E2", "area_percent_of_strongest": 51, "kinetic_energy_and_motion": "F 94%; stretches Sb–F"}, {"frequency_cm-1": 451, "symmetry": "A", "area_percent_of_strongest": 100, "kinetic_energy_and_motion": "F 85%; stretches Sb–F"}, {"frequency_cm-1": 493, "symmetry": "A", "area_percent_of_strongest": 23, "kinetic_energy_and_motion": "F 89%; stretches Sb–F"}, {"frequency_cm-1": 518, "symmetry": "E2", "area_percent_of_strongest": 3, "kinetic_energy_and_motion": "F 86%; stretches Sb–F"}, {"frequency_cm-1": 519, "symmetry": "E1", "area_percent_of_strongest": 25, "kinetic_energy_and_motion": "F 88%; stretches Sb–F"}, {"frequency_cm-1": 549, "symmetry": "A", "area_percent_of_strongest": 30, "kinetic_energy_and_motion": "F 88%; stretches Sb–F"}, {"frequency_cm-1": 560, "symmetry": "E1", "area_percent_of_strongest": 19, "kinetic_energy_and_motion": "F 87%; stretches Sb–F"}, {"frequency_cm-1": 570, "symmetry": "E2", "area_percent_of_strongest": "<1", "kinetic_energy_and_motion": "F 87%; stretches Sb–F"}], "optical_modes_by_where_symmetry_allows_them": {"Raman": "14E2", "Raman and infrared": "13A + 13E1", "neither Raman nor infrared": "14B"}, "mean_electronic_permittivity": 2.53}, "ground_state": {"method": "r²SCAN", "program": "dft", "energy_above_hull_meV_per_atom": 0, "magnetic_order": "none"}, "notes_on_the_results": {"notes": ["Its lines under 50 cm⁻¹ aren't counted among the strongest, in the shares or in the efficiencies. They lie close to the laser's own line, and their areas go nearly as the inverse square of an unsure frequency. As calculated, and in percent of the strongest line above 50 cm⁻¹, the area is 19 at 41 cm⁻¹.", "The line at 101 cm⁻¹ is 65% as strong as the strongest, so the calculation's error could make them change places.", "In the vibration at 451 cm⁻¹, with the largest move of an atom taken as 0.1 Å, the first-order changes of length include −0.02 to +0.12 Å for Sb–F (1.94 to 2.00 Å long, and changing most at 2.00) and −0.01 to +0.02 Å for Na–F (2.31 to 2.33 Å long).", "For the three strongest lines above 50 cm⁻¹, the sites with at least 15% of the kinetic energy are: F3 (79%) in the A line at 451 cm⁻¹; F3 (41%) and Sb (32%) in the E2 line at 101 cm⁻¹; F3 (61%) and F2 (23%) in the E2 line at 442 cm⁻¹. An element's sites are numbered in the structure's order.", "Polar modes are given at their transverse frequencies, with only the Raman area that is scattered within about 15 cm⁻¹ of those. Their longitudinal and oblique waves scatter at other frequencies, up to 600 cm⁻¹, and are left out of the lines, the total and the shares."]}, "run_times": {"this_property": ["r²SCAN DFPT Γ-point phonons, permittivity and Born charges with their ground state (28 atoms, 3×3×3 k-mesh, further k-points of its own for the field's response): 98 s on 16 vCPUs (AMD EPYC).", "r²SCAN DFPT Raman tensors and χ⁽²⁾ with their ground state (28 atoms, 2×2×2 k-mesh, 3×3×3 k-mesh for the density and further k-points of its own for the field's response): 85 s on 16 vCPUs (Intel Xeon).", "Together these used 49 vCPU-minutes."]}}